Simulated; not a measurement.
{"title": "Selective deposition: binding and first reactions of RuCp₂ [bis(cyclopentadienyl)ruthenium] on amorphous HfO₂ with 6.7 OH per nm²", "notation": "A star marks what is bound to the surface. Cp is cyclopentadienyl.", "series": [{"series": "Selective deposition: RuCp₂ [bis(cyclopentadienyl)ruthenium] on each surface", "what_changes": "the surface"}, {"series": "Selective deposition: each precursor on amorphous HfO₂ with 6.7 OH per nm²", "what_changes": "the precursor"}], "method": {"slab": "The slab was cut from a glass that the learned potential PET-MAD-S 1.6 quenched from the melt, and that r²SCAN+rVV10 relaxed to zero stress. Its lower part is held, and carries three split water molecules. That potential placed the water, and annealed the slab, and r²SCAN+rVV10 then chose among several forms. For this record DFT relaxed all but the 49 held atoms of the slab's 105 (Hf₂₈H₁₄O₆₃), in a periodic cell of 11.05 by 10.82 Å at 92° (1.19 nm²) that is 32.5 Å high.", "dft": "Plane-wave PAW DFT, with a cutoff of 540 eV (around which the plane waves fade out), the Γ point alone, Gaussian smearing of 0.01 eV and a dipole correction. Each gas is one molecule in a box, at the same cutoff. Structures were converged on r²SCAN+rVV10's own forces, to 0.03 eV/Å unless a doubt says otherwise, by our optimiser, in which a learned potential only chooses the next point. Each energy is then a single point with a search for lower electronic states, magnetic ones included. The values in HSE06-D3(BJ), optB88-vdW, rev-vdW-DF2 and ωB97M-V are such single points on r²SCAN+rVV10's structures, and not those methods' own minima or saddles.", "search_for_poses": "Poses of the whole molecule were proposed by the learned potential PET-MAD-S 1.6.0 and another learned potential, from 240 starts and by brief heating. DFT relaxed 6 of the lowest. The bound state is the lowest that stayed whole, of those and of the reactions' own starts, and a lower one may exist.", "search_for_reactions": "The sorts of reaction were chosen by rule, from the molecule's groups and the face's sites. Each was searched with the potential PET-MAD (PET-MAD-S 1.6, learned from r²SCAN without spin), with D3(BJ) added, from many docked starts at a few sites of each kind and from the lowest poses, by climbing from half-made bonds and by driving them. A second search with a learned potential proposed further paths. DFT followed the likeliest paths of the likeliest sorts, going by their tops and by how firmly their products are held. A product is its own path's, and a lower one may lie at another site. A saddle has a negative curvature in DFT, and was followed down on both sides. No barrier was searched for between the gas, the bound state and a path's own start. A lower path, or another reaction altogether, may exist.", "warnings": "The optimiser's points go through the program's interface for dynamics, which can warn of a trajectory's energy whenever the search jumps to an unrelated structure. A real change of electronic state at a given structure shows against its single point, and is then listed as a doubt.", "states": "All of these are r²SCAN+rVV10's, unless a key names another method. An atom's number is its place in the cell, and a bonded neighbour is any atom within about 1.3 times the sum of the covalent radii, which at a saddle can be a mere contact. Energies count from the surface before the step, with any arriving gas far away. An imaginary wavenumber is from DFT's curvature along a direction that the optimiser's model gave, so its size is a lower limit. A slab's gap and edges are those of the whole thin slab at its k-points, surface states and underside included, so they aren't the material's own. Where a molecule has no bound empty level, its LUMO is a state of its box. The dipole is the whole cell's, and is positive where its positive end is on top. Lists of vibrations hold the other atoms still, and so can give a smaller imaginary one. Positions are those of the molecule and the atoms that hold it, with the vacuum along +z."}, "known_errors": ["This method's transition states missed our check against measurements: r²SCAN+rVV10 put 18 of 19, mostly of small molecules on silicon and metals, lower against the gas than experiments do, and was off by 0.38 eV on average (76% of their mean size, or 3.7 decades in a rate at 250 °C), and rev-vdW-DF2 by 0.30 eV (59%). A second check judged r²SCAN+rVV10's mean errors by pass marks that we fixed beforehand. Its measurements are mostly of small molecules, and its desorptions mostly of weakly bound ones, near 200 K. The 55 free-energy barriers to desorption from metals were 22% off, mostly too high, which passes, but is no better than guessing one value for all (rev-vdW-DF2 was 30% off, mostly too low, and misses). Without Au and Ag r²SCAN+rVV10's error is 32%, which would miss. The 31 on bare oxides and graphite were 18% off, which passes (rev-vdW-DF2 was 29% off, and misses). The 20 prefactors of desorption were 1.5 decades off, mostly too high, which only just passes, but is no better than guessing one value for all. The 16 free-energy barriers to a first reaction on metals were 26% off, mostly too low, which misses (rev-vdW-DF2 was 26% off, mostly too low, and misses). The 14 free-energy barriers to a layer's decomposition on metals were 51% off, mostly too high, which misses, and is no better than guessing one value for all (rev-vdW-DF2 was 50% off, and misses). The worst was four times too high, in a perfect layer that left its fragments no free site, and 3 more layers gave no value. The 10 chances that a precursor reacts at a collision were 4.2 decades off, too high in 8, which misses, and is no better than guessing one value for all (rev-vdW-DF2 was 4.0 decades off, too high in 8, and misses). About half of those references are our estimates from the dose that saturates a face, whereas the calculation is for its best site. The 12 chances that H₂ or CH₄ reacts at a collision with a metal were 1.6 decades off, too high in 12, which passes (rev-vdW-DF2 was 1.0 decades off, too high in 10, and passes). The 43 full layers' densities were 27% off, which misses. On metals the outcome was right for 42 of 43 molecules that react on heating, and 18 of 27 that leave whole, which misses. Another 5 of its slowest cases hadn't ended. No rate was checked for a precursor of Mo, Ru or Hf, on a native oxide, or for any precursor on a layer.", "In r²SCAN+rVV10, 39 bound states moved by 0.02 eV on average (1% of the binding), and by 0.2 eV at most. The tops of 34 fastest reactions moved by 0.11 eV (11% of the barrier): four were lower by 0.1 to 0.5 eV, and three were higher, the worst by 0.8 and 1.2 eV. Once a slower reaction's top fell by 0.5 eV, which made it the fastest. Both searches share their potentials and their rules for sites, so they can miss the same path.", "Outside the rates, energies are electronic ones, extrapolated to no smearing, with no zero-point, thermal or entropy terms and no spin–orbit coupling. They hold for this slab and coverage, and the slab's size wasn't varied for this case.", "The face is one ideal slab, without steps, defects or impurities other than any that its description names, and it carries one such molecule in each cell.", "These are calculated steps on ideal slabs, and no forecast of whether or where a film grows, even where the methods agree. A rule that we built on such steps called 22 of 50 published cases of selective deposition rightly (44%), where always saying “no selectivity” gets 25."], "doubts": ["This is one patch of 1.2 nm² of one glass, whose sites differ from each other and from other patches'."], "binding": {"value": {"quantity": "adsorption energy, which is negative where it binds. With its sign turned it's the barrier to desorption, if none lies in the way of adsorption", "eV": {"r²SCAN+rVV10": -1.08, "HSE06-D3(BJ)": -1.25, "optB88-vdW": -1.14, "rev-vdW-DF2": -0.88, "ωB97M-V": -1.16}, "agreement": "The slab's 5 methods with dispersion agree on the sign, and span 0.37 eV, or 34% of r²SCAN+rVV10's value."}, "relaxed_poses_above_the_lowest_in_r²SCAN+rVV10_eV": "0.00, 0.00, 0.00, 0.01, 0.02, 0.04. These are the relaxations' own energies, before any search for a lower magnetic state.", "held_by": "no bond or hydrogen bond, going by distances", "shortest_distances_Å": {"its Ru to the face's H": 2.77}, "states": {"the surface alone": {"bonded_neighbours_Å": {"Hf71": "O100 2.00, O56 2.04, O80 2.06, O70 2.12, O67 2.20, O61 2.25", "H99": "O72 0.96"}, "bader_charges_e": {"Hf71": 2.71, "H99": 0.59}, "gap_eV": {"r²SCAN+rVV10": 4.29, "HSE06-D3(BJ)": 5.31}, "band_edges_from_the_vacuum_eV": {"r²SCAN+rVV10": {"highest_filled": -5.69, "lowest_empty": -1.4}, "HSE06-D3(BJ)": {"highest_filled": -6.39, "lowest_empty": -1.07}}, "dipole_e_Å": 0.45}, "the free molecule": {"bonded_neighbours_Å": {"Ru106": "10 C at 2.18 to 2.18", "H124": "C119 1.08"}, "bader_charges_e": {"Ru106": 0.66, "H124": 0.04}, "homo_lumo_gap_eV": {"r²SCAN+rVV10": 4.29, "HSE06-D3(BJ)": 5.16}}, "the bound molecule": {"bonded_neighbours_Å": {"Hf71": "O100 2.01, O56 2.04, O80 2.06, O70 2.12, O67 2.20, O61 2.24", "H99": "O72 0.97", "Ru106": "10 C at 2.17 to 2.20", "H124": "C119 1.08"}, "bader_charges_e": {"Hf71": 2.71, "H99": 0.59, "Ru106": 0.64, "H124": 0.05, "sum over the atoms from the gas": 0.02}, "gap_eV": {"r²SCAN+rVV10": 3.77, "HSE06-D3(BJ)": 4.9}, "dipole_e_Å": 0.5}}, "vibrations": {"method": "r²SCAN+rVV10, harmonic, with imaginary wavenumbers written as negative", "moving_atoms": "C10H10Ru", "zero_point_energy_less_the_reactants_eV": 0.03, "wavenumbers_per_cm": [3238, 3236, 3231, 3228, 3223, 3214, 3212, 3203, 3196, 3186, 1435, 1434, 1432, 1431, 1384, 1382, 1365, 1364, 1274, 1273, 1122, 1118, 1075, 1069, 1065, 1060, 1020, 1016, 1009, 1006, 929, 911, 907, 897, 878, 862, 851, 848, 844, 836, 825, 823, 822, 816, 615, 612, 595, 592, 449, 445, 398, 392, 383, 333, 168, 158, 73, 58, 51, 46, 38, 26, 16]}, "positions_Å": "O56 6.73 6.89 13.47; O61 8.28 4.72 14.76; O67 7.95 8.76 14.84; O70 5.90 5.30 15.84; Hf71 7.43 6.70 15.37; O72 5.14 2.83 17.57; O80 9.47 6.84 15.62; H99 5.93 2.91 18.14; O100 6.65 7.64 16.97; Ru106 8.31 2.85 19.55; C107 8.44 1.89 21.50; C108 8.04 0.92 20.53; C109 6.79 1.33 19.98; C110 6.41 2.56 20.61; C111 7.44 2.91 21.55; H112 9.35 1.87 22.09; H113 8.59 0.03 20.26; H114 6.23 0.79 19.24; H115 5.49 3.10 20.44; H116 7.44 3.78 22.18; C117 10.30 3.47 18.91; C118 9.50 4.63 19.10; C119 8.40 4.56 18.18; C120 8.53 3.34 17.43; C121 9.71 2.67 17.88; H122 11.20 3.22 19.46; H123 9.68 5.43 19.79; H124 7.62 5.30 18.07; H125 7.86 3.02 16.65; H126 10.09 1.73 17.51"}, "reactions": [{"sort": "exchange of its C₅H₅ with the face's O–H", "equation": "O–H* + RuCp₂ → O–Ru(C₅H₅)* + CpH", "reacting_bonds": {"where_the_path's_search_began": "at an OH bonded to two Hf, with that group's own hydrogen", "bonds_to_form": ["H99–C119", "Ru106–O72"], "bonds_to_break": ["O72–H99"], "bonds_free_to_break_or_stay": ["Ru106–C117", "Ru106–C118", "Ru106–C119", "Ru106–C120", "Ru106–C121"]}, "outcome": "One saddle was found on the path. The product has a lower form, which DFT relaxed from another start, and the way to it wasn't calculated.", "values": [{"quantity": "barrier, from the bound molecule to the highest saddle", "eV": {"r²SCAN+rVV10": 2.12, "HSE06-D3(BJ)": 2.42, "optB88-vdW": 1.97, "rev-vdW-DF2": 2.01, "ωB97M-V": 2.46}, "agreement": "The slab's 5 methods with dispersion span 0.49 eV, or 23% of r²SCAN+rVV10's value."}, {"quantity": "energy of the highest saddle, from the reactants apart", "eV": {"r²SCAN+rVV10": 1.04, "HSE06-D3(BJ)": 1.17, "optB88-vdW": 0.84, "rev-vdW-DF2": 1.12, "ωB97M-V": 1.3}, "agreement": "The slab's 5 methods with dispersion agree on the sign, and span 0.46 eV, or 44% of r²SCAN+rVV10's value."}, {"quantity": "reaction energy with all the products on the surface, from the reactants apart", "eV": {"r²SCAN+rVV10": 0.28, "HSE06-D3(BJ)": 0.44, "optB88-vdW": 0.1, "rev-vdW-DF2": 0.39, "ωB97M-V": 0.58}, "agreement": "The slab's 5 methods with dispersion agree on the sign, and span 0.48 eV, or 171% of r²SCAN+rVV10's value."}, {"quantity": "reaction energy with the by-product in the gas, from the reactants apart", "eV": {"r²SCAN+rVV10": 1.52, "HSE06-D3(BJ)": 1.58, "optB88-vdW": 1.42, "rev-vdW-DF2": 1.59, "ωB97M-V": 1.61}, "agreement": "The slab's 5 methods with dispersion agree on the sign, and span 0.19 eV, or 13% of r²SCAN+rVV10's value."}, {"quantity": "the same, with the product in its settled form", "eV": {"r²SCAN+rVV10": 1.16, "HSE06-D3(BJ)": 1.11, "optB88-vdW": 0.99, "rev-vdW-DF2": 1.25, "ωB97M-V": 1.18}, "agreement": "The slab's 5 methods with dispersion agree on the sign, and span 0.26 eV, or 22% of r²SCAN+rVV10's value."}, {"quantity": "desorption energy of the by-product, which includes the surface's relaxation afterwards, with no barrier searched for", "eV": {"r²SCAN+rVV10": 1.24, "HSE06-D3(BJ)": 1.13, "optB88-vdW": 1.31, "rev-vdW-DF2": 1.2, "ωB97M-V": 1.03}, "agreement": "The slab's 5 methods with dispersion agree on the sign, and span 0.28 eV, or 23% of r²SCAN+rVV10's value."}], "states": [{"state": "the path's start", "is": "a minimum", "energy_eV": -1.08, "lengths_Å": {"H99–C119": 2.73, "Ru106–O72": 3.73, "O72–H99": 0.97, "Ru106–C117": 2.19, "Ru106–C118": 2.19, "Ru106–C119": 2.18, "Ru106–C120": 2.18, "Ru106–C121": 2.18}, "bonded_neighbours_Å": {"O72": "H99 0.97, Hf74 2.13, Hf55 2.20", "H99": "O72 0.97", "Ru106": "10 C at 2.17 to 2.20", "C117": "H122 1.08, C118 1.43, C121 1.43, Ru106 2.19", "C118": "H123 1.08, C117 1.43, C119 1.43, Ru106 2.19", "C119": "H124 1.08, C120 1.43, C118 1.43, Ru106 2.18", "C120": "H125 1.08, C119 1.43, C121 1.43, Ru106 2.18", "C121": "H126 1.08, C117 1.43, C120 1.43, Ru106 2.18"}, "bader_charges_e": {"O72": -1.32, "H99": 0.59, "Ru106": 0.64, "C117": -0.1, "C118": -0.13, "C119": -0.13, "C120": -0.13, "C121": -0.12, "sum over the atoms from the gas": 0.02}, "gap_eV": {"r²SCAN+rVV10": 3.76, "HSE06-D3(BJ)": 4.9}, "dipole_e_Å": 0.5}, {"state": "the saddle", "is": "a saddle", "energy_eV": 1.04, "lengths_Å": {"H99–C119": 1.12, "Ru106–O72": 2.84, "O72–H99": 1.97, "Ru106–C117": 2.22, "Ru106–C118": 2.26, "Ru106–C119": 2.42, "Ru106–C120": 2.2, "Ru106–C121": 2.18}, "angles_deg": {"O72–H99–C119": 154, "Ru106–C119–H99": 78, "H99–O72–Ru106": 58, "C117–Ru106–O72": 124, "C118–Ru106–O72": 88, "C119–Ru106–O72": 69, "C120–Ru106–O72": 93, "C121–Ru106–O72": 129}, "imaginary_wavenumber_per_cm": 190, "bonded_neighbours_Å": {"O72": "Hf74 2.01, Hf55 2.04", "H99": "C119 1.12", "Ru106": "10 C at 2.12 to 2.42", "C117": "H122 1.08, C118 1.40, C121 1.43, Ru106 2.22", "C118": "H123 1.08, C117 1.40, C119 1.49, Ru106 2.26", "C119": "H124 1.11, H99 1.12, C120 1.49, C118 1.49, Ru106 2.42", "C120": "H125 1.08, C121 1.41, C119 1.49, Ru106 2.20", "C121": "H126 1.08, C120 1.41, C117 1.43, Ru106 2.18"}, "bader_charges_e": {"O72": -1.32, "H99": 0.16, "Ru106": 0.78, "C117": -0.08, "C118": -0.12, "C119": -0.09, "C120": -0.11, "C121": -0.09}, "gap_eV": {"r²SCAN+rVV10": 1.78, "HSE06-D3(BJ)": 2.86}, "dipole_e_Å": 1.39, "other_bonds_since_the_reactants": "O51–Hf55 parted"}, {"state": "the path's end", "is": "a minimum", "energy_eV": 0.28, "lengths_Å": {"H99–C119": 1.09, "Ru106–O72": 2.13, "O72–H99": 2.37, "Ru106–C117": 2.18, "Ru106–C118": 2.3, "Ru106–C119": 2.75, "Ru106–C120": 2.23, "Ru106–C121": 2.14}, "bonded_neighbours_Å": {"O72": "Hf74 2.06, Hf55 2.13, Ru106 2.13", "H99": "C119 1.09", "Ru106": "O72 2.13, 9 C at 2.14 to 2.30", "C117": "H122 1.08, C118 1.41, C121 1.43, Ru106 2.18", "C118": "H123 1.08, C117 1.41, C119 1.51, Ru106 2.30", "C119": "H99 1.09, H124 1.10, C118 1.51, C120 1.51", "C120": "H125 1.08, C121 1.41, C119 1.51, Ru106 2.23", "C121": "H126 1.08, C120 1.41, C117 1.43, Ru106 2.14"}, "bader_charges_e": {"O72": -1.27, "H99": 0.08, "Ru106": 0.89, "C117": -0.1, "C118": -0.11, "C119": 0.07, "C120": -0.12, "C121": -0.11}, "gap_eV": {"r²SCAN+rVV10": 2.86, "HSE06-D3(BJ)": 4.08}, "dipole_e_Å": 1.17}, {"state": "the surface after the step", "is": "a minimum", "lengths_Å": {"Ru106–O72": 2.13}, "bonded_neighbours_Å": {"O72": "Hf74 1.99, Hf55 2.10, Ru106 2.13", "Ru106": "C109 2.10, C108 2.10, C110 2.10, C111 2.11, C107 2.13, O72 2.13, O103 2.27, O97 2.27"}, "bader_charges_e": {"O72": -1.29, "Ru106": 0.89}, "gap_eV": {"r²SCAN+rVV10": 3.11, "HSE06-D3(BJ)": 4.19}, "band_edges_from_the_vacuum_eV": {"r²SCAN+rVV10": {"highest_filled": -4.54, "lowest_empty": -1.43}, "HSE06-D3(BJ)": {"highest_filled": -5.26, "lowest_empty": -1.07}}, "dipole_e_Å": 0.47, "other_bonds_since_the_reactants": "O97–Ru106 and O103–Ru106 formed"}, {"state": "the leaving gas", "is": "a molecule of C₅H₆", "lengths_Å": {"H99–C119": 1.1}, "bonded_neighbours_Å": {"H99": "C119 1.10", "C117": "H122 1.08, C118 1.35, C121 1.46", "C118": "H123 1.08, C117 1.35, C119 1.50", "C119": "H124 1.10, H99 1.10, C118 1.50, C120 1.50", "C120": "H125 1.08, C121 1.35, C119 1.50", "C121": "H126 1.08, C120 1.35, C117 1.46"}, "bader_charges_e": {"H99": 0.03, "C117": -0.04, "C118": -0.05, "C119": 0.02, "C120": -0.05, "C121": -0.04}, "homo_lumo_gap_eV": {"r²SCAN+rVV10": 4.15, "HSE06-D3(BJ)": 5.0}}, {"state": "the settled product", "bonded_neighbours_Å": {"O72": "Hf74 2.03, Hf55 2.08, Ru106 2.08", "Ru106": "O72 2.08, O103 2.11, C109 2.09, C111 2.09, C108 2.10, C110 2.13, C107 2.13"}, "bader_charges_e": {"O72": -1.29, "Ru106": 0.87}, "gap_eV": {"r²SCAN+rVV10": 2.36, "HSE06-D3(BJ)": 3.7}, "dipole_e_Å": 0.44}], "vibrations_at_its_top": {"method": "r²SCAN+rVV10, harmonic, with imaginary wavenumbers written as negative", "moving_atoms": "C10H11O2Ru", "zero_point_energy_less_the_reactants_eV": 0.0, "wavenumbers_per_cm": [3239, 3228, 3227, 3225, 3215, 3214, 3207, 3204, 3180, 2868, 2730, 1474, 1457, 1428, 1424, 1413, 1379, 1373, 1325, 1298, 1282, 1278, 1125, 1113, 1094, 1085, 1079, 1069, 1061, 1026, 1003, 962, 952, 949, 940, 925, 919, 892, 878, 854, 845, 841, 834, 827, 814, 787, 744, 607, 602, 599, 585, 567, 452, 439, 428, 416, 398, 346, 342, 313, 300, 288, 221, 152, 104, 85, 78, 55, 45, 32, 28, -215]}, "positions_Å": {"the saddle": "Hf55 4.22 4.75 16.88; O72 5.04 2.95 17.37; Hf74 4.88 1.47 16.00; H99 6.99 3.23 17.19; Ru106 6.81 2.74 19.59; C107 5.20 3.25 21.03; C108 6.30 2.54 21.64; C109 6.37 1.23 21.04; C110 5.36 1.16 20.04; C111 4.64 2.40 20.06; H112 4.87 4.25 21.27; H113 6.93 2.91 22.43; H114 7.07 0.46 21.29; H115 5.18 0.33 19.37; H116 3.85 2.67 19.37; C117 8.66 3.94 19.81; C118 8.00 4.42 18.67; C119 8.02 3.39 17.59; C120 8.52 2.19 18.32; C121 8.98 2.56 19.59; H122 8.87 4.50 20.71; H123 7.64 5.44 18.54; H124 8.53 3.69 16.66; H125 8.62 1.20 17.90; H126 9.49 1.92 20.30", "the surface after the step": "Hf55 4.23 4.58 16.66; O72 4.96 2.79 17.49; Hf74 4.95 1.34 16.12; Ru106 3.54 2.89 19.07; C107 2.10 2.59 20.61; C108 3.36 2.98 21.15; C109 4.36 2.00 20.78; C110 3.69 1.01 19.98; C111 2.31 1.37 19.87; H112 1.17 3.12 20.73; H113 3.55 3.88 21.71; H114 5.40 2.00 21.07; H115 4.16 0.14 19.54; H116 1.55 0.83 19.33"}}, {"sort": "scission of its Ru–C₅H₅ bond", "equation": "RuCp₂ → Ru(C₅H₅)* + C₅H₅*", "reacting_bonds": {"where_the_path's_search_began": "with the molecule's Ru brought to an OH bonded to one Hf, and its C to a Hf atom bonded to six O", "bonds_to_form": ["Ru106–O100", "C107–Hf73"], "bonds_to_break": ["Ru106–C107", "Ru106–C108", "Ru106–C109", "Ru106–C110", "Ru106–C111"]}, "outcome": "One saddle was found on the path. Another proposed path has a saddle 0.34 eV lower in r²SCAN+rVV10, but was passed over, as its product was poorer or its other stages higher or not found.", "doubts": ["Some of these results are doubtful; see the notes after them."], "values": [{"quantity": "barrier, from the bound molecule to the highest saddle", "eV": {"r²SCAN+rVV10": 2.75, "HSE06-D3(BJ)": 2.8, "optB88-vdW": 2.66, "rev-vdW-DF2": 2.81, "ωB97M-V": 2.88}, "agreement": "The slab's 5 methods with dispersion span 0.22 eV, or 8% of r²SCAN+rVV10's value."}, {"quantity": "energy of the highest saddle, from the reactants apart", "eV": {"r²SCAN+rVV10": 1.67, "HSE06-D3(BJ)": 1.55, "optB88-vdW": 1.53, "rev-vdW-DF2": 1.92, "ωB97M-V": 1.73}, "agreement": "The slab's 5 methods with dispersion agree on the sign, and span 0.39 eV, or 23% of r²SCAN+rVV10's value."}, {"quantity": "reaction energy with all the products on the surface, from the reactants apart", "eV": {"r²SCAN+rVV10": 0.93, "HSE06-D3(BJ)": 0.77, "optB88-vdW": 0.85, "rev-vdW-DF2": 1.22, "ωB97M-V": 0.99}, "agreement": "The slab's 5 methods with dispersion agree on the sign, and span 0.45 eV, or 48% of r²SCAN+rVV10's value."}], "notes": ["Where two minima follow each other on the path, the saddle between them wasn't located. They can differ in conformation or in bonding."], "states": [{"state": "the saddle", "is": "a saddle", "energy_eV": 1.67, "lengths_Å": {"Ru106–O100": 2.11, "C107–Hf73": 2.66, "Ru106–C107": 4.8, "Ru106–C108": 3.65, "Ru106–C109": 2.96, "Ru106–C110": 3.96, "Ru106–C111": 4.95}, "angles_deg": {"C107–Ru106–O100": 68, "C108–Ru106–O100": 79, "C109–Ru106–O100": 78, "C110–Ru106–O100": 64, "C111–Ru106–O100": 61, "Ru106–C107–Hf73": 85}, "imaginary_wavenumber_per_cm": 46, "bonded_neighbours_Å": {"Hf73": "O59 2.02, O76 2.06, O63 2.10, O77 2.11, O66 2.24, O67 2.32, C107 2.66", "O100": "H101 0.98, Hf71 2.05, Ru106 2.11", "Ru106": "C118 2.09, C117 2.10, C119 2.11, C120 2.12, C121 2.15, O100 2.11, O80 2.30", "C107": "H112 1.09, C108 1.43, C111 1.43, Hf73 2.66", "C108": "H113 1.08, C109 1.39, C107 1.43", "C109": "H114 1.08, C108 1.39, C110 1.43", "C110": "H115 1.08, C111 1.39, C109 1.43", "C111": "H116 1.08, C110 1.39, C107 1.43"}, "bader_charges_e": {"Hf73": 2.68, "O100": -1.23, "Ru106": 0.82, "C107": -0.27, "C108": -0.08, "C109": -0.12, "C110": -0.08, "C111": -0.09, "sum over the atoms from the gas": -0.05}, "gap_eV": {"r²SCAN+rVV10": 2.32, "HSE06-D3(BJ)": 3.18}, "dipole_e_Å": 0.38, "other_bonds_since_the_reactants": "O80–Ru106 formed"}, {"state": "the path's end", "is": "a minimum", "energy_eV": 0.93, "lengths_Å": {"Ru106–O100": 2.05, "C107–Hf73": 2.71, "Ru106–C107": 5.41, "Ru106–C108": 4.15, "Ru106–C109": 4.65, "Ru106–C110": 5.68, "Ru106–C111": 4.7}, "bonded_neighbours_Å": {"Hf73": "O59 2.02, O63 2.07, O76 2.08, O77 2.11, O66 2.22, O67 2.44, C107 2.71", "O100": "H101 0.98, Ru106 2.05, Hf71 2.06", "Ru106": "O100 2.05, O80 2.19, C117 2.09, C119 2.10, C118 2.11, C120 2.12, C121 2.13", "C107": "H112 1.08, C111 1.42, C108 1.42, Hf73 2.71", "C108": "H113 1.08, C109 1.41, C107 1.42", "C109": "H114 1.08, C108 1.41, C110 1.41", "C110": "H115 1.08, C111 1.40, C109 1.41", "C111": "H116 1.09, C110 1.40, C107 1.42"}, "bader_charges_e": {"Hf73": 2.68, "O100": -1.26, "Ru106": 0.82, "C107": -0.22, "C108": -0.15, "C109": -0.12, "C110": -0.1, "C111": -0.13, "sum over the atoms from the gas": -0.05}, "gap_eV": {"r²SCAN+rVV10": 2.18, "HSE06-D3(BJ)": 3.14}, "dipole_e_Å": 0.35, "other_bonds_since_the_reactants": "O80–Ru106 formed"}], "notes_on_the_results": {"doubts": ["Ru106–C107, Ru106–C108, Ru106–C110 and Ru106–C111 parted between the path's start and intermediate 1, where no saddle was located, so the saddles given are those of other parts of the step.", "Intermediate 1 lies 2.28 eV above the path's start. No path up to it was converged, so a higher saddle may lie there.", "In the saddle the molecule comes within 2.6 Å of its periodic image, so the values are those of a crowded layer.", "At the saddle none of the step's own bonds is clearly forming or breaking: each is either well beyond a bond's length or little changed by the unstable mode, in which H115 moves most. So it's either a very loose saddle or that of another motion on the way, such as a group's turning. Values that rest on it are this path's, and a better path may lie lower."]}}], "rates": {"about": "Rates are by transition-state theory, from each named method's energies on r²SCAN+rVV10's structures, with a value for each temperature. The spread is the range of the methods' logarithms. rev-vdW-DF2 and optB88-vdW are close kin, so their agreement shows little. Gases are ideal, with their translation, rigid rotation, symmetry number and spin. Calculated vibrations are r²SCAN+rVV10's harmonic ones, of the whole molecule and of the surface's light atoms that it engages. A small imaginary one counts as real, and any under 50 cm⁻¹ is raised to that. Estimated vibrations come from a rule of ours, which turns a gas's rigid motions into soft vibrations and is fitted to calculated ones, so their prefactors are only typical ones. On 919 calculated states, most of them outside that fit, it misses the free energy's thermal part by 12% on average (about 13-fold in a rate at 280 °C), and by far more with bulky ligands, so it's shifted to match a like calculated state where there is one. Every site is taken to cover 0.2 nm², to match the calculated one, to ignore its neighbours and to trap each molecule that strikes it while it's empty. Desorption follows from that by detailed balance. “At once” marks a constant over kT/h, about 10¹³ s⁻¹, where this theory fails and no spread is given. A reaction's rate is how fast an unreacted site is converted for good, if that were its only reaction. A product can fall back until its by-product leaves, or until a further step uses it up, which is assumed to take a second. Only the time that a site spends unreacted is counted, so a rate can exceed that step's. The rate includes the wait for a molecule, so it can't exceed the collisions, and methods that all reach that limit may still differ on the barrier. Tunnelling, other conformers and a weakly bound molecule's free gliding are left out, so the spread isn't the whole error. These are single steps on an ideal face, and not rates of growth.", "celsius": [150, 250, 350, 450], "gas_pressure_Pa": 10, "log10_collisions_with_a_site_per_second": [4.2, 4.2, 4.1, 4.1], "the_whole_molecule": {"vibrations": "calculated", "entropy_of_adsorption_J_per_mol_K_at_250_C_and_1_bar": -159, "desorption": {"log10_prefactor_per_second_at_250_C": 16.3, "arrhenius_activation_energy_eV_at_250_C": {"r²SCAN+rVV10": 0.96, "rev-vdW-DF2": 0.77, "optB88-vdW": 1.02, "HSE06-D3(BJ)": 1.13, "ωB97M-V": 1.04}, "log10_rate_constant_per_second": {"r²SCAN+rVV10": [4.8, 7.0, 8.5, 9.5], "rev-vdW-DF2": [7.1, 8.9, 10.1, 10.9], "optB88-vdW": [4.1, 6.5, 8.0, 9.1], "HSE06-D3(BJ)": [2.8, 5.4, 7.1, 8.3], "ωB97M-V": [3.8, 6.2, 7.8, 9.0], "spread": [4.3, 3.5, 3.0, 2.6]}}, "log10_share_of_sites_taken_if_it_did_not_react": {"r²SCAN+rVV10": [-0.7, -2.9, -4.4, -5.4], "rev-vdW-DF2": [-2.9, -4.7, -5.9, -6.8], "optB88-vdW": [-0.2, -2.3, -3.9, -5.0], "HSE06-D3(BJ)": [0.0, -1.2, -3.0, -4.2], "ωB97M-V": [-0.2, -2.1, -3.7, -4.9], "spread": [2.9, 3.5, 2.9, 2.6]}}, "reactions": [{"equation": "O–H* + RuCp₂ → O–Ru(C₅H₅)* + CpH", "vibrations": "calculated", "over_its_transition_state_from_the_bound_molecule": {"log10_prefactor_per_second_at_250_C": 11.8, "arrhenius_activation_energy_eV_at_250_C": {"r²SCAN+rVV10": 2.07, "rev-vdW-DF2": 1.96, "optB88-vdW": 1.93, "HSE06-D3(BJ)": 2.37, "ωB97M-V": 2.42}, "log10_rate_constant_per_second": {"r²SCAN+rVV10": [-12.9, -8.2, -5.0, -2.7], "rev-vdW-DF2": [-11.6, -7.1, -4.1, -1.9], "optB88-vdW": [-11.2, -6.8, -3.8, -1.7], "HSE06-D3(BJ)": [-16.5, -11.1, -7.4, -4.8], "ωB97M-V": [-17.0, -11.5, -7.8, -5.1], "spread": [5.8, 4.7, 4.0, 3.4]}}, "log10_reverse_rate_constant_per_second": {"r²SCAN+rVV10": [4.9, 6.5, 7.7, 8.5], "rev-vdW-DF2": [5.3, 6.8, 7.9, 8.7], "optB88-vdW": [5.3, 6.8, 7.9, 8.7], "HSE06-D3(BJ)": [5.4, 6.9, 8.0, 8.7], "ωB97M-V": [5.4, 6.9, 8.0, 8.7], "spread": [0.5, 0.4, 0.3, 0.2]}, "desorption_of_its_by_product": {"log10_prefactor_per_second_at_250_C": 18.0, "arrhenius_activation_energy_eV_at_250_C": {"r²SCAN+rVV10": 1.11, "rev-vdW-DF2": 1.07, "optB88-vdW": 1.18, "HSE06-D3(BJ)": 1.0, "ωB97M-V": 0.89}, "log10_rate_constant_per_second": {"r²SCAN+rVV10": [4.8, 7.4, 9.1, 10.3], "rev-vdW-DF2": [5.3, 7.7, 9.4, 10.5], "optB88-vdW": [4.0, 6.7, 8.5, 9.8], "HSE06-D3(BJ)": [6.1, 8.4, 9.9, 11.0], "ωB97M-V": [7.4, 9.4, 10.8, 11.8], "spread": [3.4, 2.7, 2.3, 2.0]}}, "log10_chance_that_a_colliding_molecule_reacts_before_it_leaves": {"r²SCAN+rVV10": [-18.1, -15.3, -13.5, -12.2], "rev-vdW-DF2": [-19.0, -16.1, -14.2, -12.8], "optB88-vdW": [-16.6, -13.6, -11.9, -10.8], "HSE06-D3(BJ)": [-19.3, -16.5, -14.5, -13.1], "ωB97M-V": [-20.9, -17.8, -15.6, -14.0], "spread": [4.3, 4.2, 3.7, 3.2]}, "log10_rate_per_site_per_second_if_it_were_the_only_reaction": {"r²SCAN+rVV10": [-13.9, -11.1, -9.3, -8.1], "rev-vdW-DF2": [-14.8, -11.9, -10.0, -8.7], "optB88-vdW": [-12.7, -9.5, -7.8, -6.7], "HSE06-D3(BJ)": [-16.6, -12.3, -10.4, -9.0], "ωB97M-V": [-17.2, -13.6, -11.5, -9.9], "spread": [4.5, 4.1, 3.7, 3.2]}}, {"equation": "RuCp₂ → Ru(C₅H₅)* + C₅H₅*", "note": "By r²SCAN+rVV10 at 150 °C its product mostly falls back, so its rate rests on the assumed further step, and would be higher if that is quicker.", "vibrations": "calculated and estimated", "over_its_transition_state_from_the_bound_molecule": {"log10_prefactor_per_second_at_250_C": 11.8, "log10_rate_constant_per_second": {"r²SCAN+rVV10": [-20.4, -14.2, -10.1, -7.1], "rev-vdW-DF2": [-21.1, -14.8, -10.6, -7.5], "optB88-vdW": [-19.4, -13.4, -9.4, -6.5], "HSE06-D3(BJ)": [-21.0, -14.7, -10.5, -7.4], "ωB97M-V": [-22.0, -15.6, -11.2, -8.0], "spread": [2.6, 2.2, 1.8, 1.5]}}, "log10_rate_per_site_per_second_if_it_were_the_only_reaction": {"r²SCAN+rVV10": [-24.9, -22.7, -21.2, -20.2], "rev-vdW-DF2": [-28.1, -25.4, -23.5, -22.1], "optB88-vdW": [-24.1, -21.8, -20.5, -19.6], "HSE06-D3(BJ)": [-24.3, -21.1, -19.9, -19.0], "ωB97M-V": [-26.0, -23.2, -21.7, -20.5], "spread": [4.0, 4.3, 3.6, 3.1]}}]}, "run_times": ["placing of the adsorbate's starts, by geometry alone: 4 s on 4 vCPUs (AMD EPYC).", "relaxations with a learned potential, and not DFT, 2 runs (126 atoms): 6 to 45 s each on one shared H100.", "anneals by molecular dynamics, and relaxations with a learned potential, and not DFT, 3 runs (115 to 126 atoms): 22 to 58 s each on one shared H100.", "search for poses with the learned potential PET-MAD-S 1.6.0 and D3 (126 atoms): 1,458 s on 16 vCPUs (AMD EPYC).", "r²SCAN+rVV10 relaxation, with the learned potential PET-MAD choosing the steps, 13 runs (105 to 126 atoms): 46 to 219 s each on 16 vCPUs (AMD EPYC).", "r²SCAN+rVV10 single point, with a search for lower electronic states, 15 runs (105 to 126 atoms): 84 to 240 s each on 16 vCPUs (AMD EPYC).", "r²SCAN+rVV10 relaxation of a molecule in the DFT code, with the learned potential PET-MAD choosing the steps, 2 runs (11 to 21 atoms): 22 to 28 s each on 8 vCPUs (AMD EPYC).", "r²SCAN+rVV10 single point of a molecule in the DFT code, with a search for lower electronic states, 2 runs (11 to 21 atoms): 29 to 63 s each on 8 vCPUs (AMD EPYC).", "search for the step's paths with the learned potential PET-MAD and D3(BJ), 2 runs (126 atoms): 5,570 to 12,261 s each on 16 vCPUs (AMD EPYC).", "first guesses at the step's saddles with the learned potential PET-MAD and D3(BJ), 2 runs (126 atoms): 339 to 368 s each on 16 vCPUs (AMD EPYC, Intel Xeon).", "searches for saddles and their ends with a learned potential, and not DFT, 6 runs (126 atoms): 20 to 443 s each on one shared H100.", "turning groups about their bonds, with no energies, 2 runs: 3 s each on 4 vCPUs (AMD EPYC).", "checks of the proposed structures with the learned potential PET-MAD and D3(BJ), 2 runs (126 atoms): 173 to 226 s each on 8 vCPUs (AMD EPYC).", "r²SCAN+rVV10 search for saddles and their ends in the DFT code, with the learned potential PET-MAD choosing the steps, 2 runs (126 atoms): 1,599 to 2,101 s each on 16 vCPUs (AMD EPYC).", "rev-vdW-DF2 single point, with a search for lower electronic states, 4 runs (105 to 126 atoms): 45 to 99 s each on 16 vCPUs (AMD EPYC, Intel Xeon).", "optB88-vdW single point, with a search for lower electronic states, 4 runs (105 to 126 atoms): 53 to 96 s each on 16 vCPUs (AMD EPYC, Intel Xeon).", "HSE06-D3(BJ) single point, with a search for lower electronic states, 2 runs (105 to 115 atoms): 22 to 25 s each on one H200.", "ωB97M-V single point, with a search for lower electronic states, 3 runs (105 to 126 atoms): 43 to 70 s each on one H200.", "rev-vdW-DF2 single point of a molecule in the DFT code, with a search for lower electronic states, 2 runs (11 to 21 atoms): 19 to 24 s each on 8 vCPUs (AMD EPYC).", "optB88-vdW single point of a molecule in the DFT code, with a search for lower electronic states, 2 runs (11 to 21 atoms): 16 to 28 s each on 8 vCPUs (AMD EPYC).", "HSE06-D3(BJ) single point of a molecule in the DFT code, with a search for lower electronic states (21 atoms): 12 s on one H200.", "ωB97M-V single point of a molecule in the DFT code, with a search for lower electronic states (21 atoms): 16 s on one H200.", "HSE06-D3(BJ) single point of a molecule in the DFT code, with a search for lower electronic states (11 atoms): 23 s on 8 vCPUs (AMD EPYC).", "ωB97M-V single point of a molecule in the DFT code, with a search for lower electronic states (11 atoms): 51 s on 8 vCPUs (AMD EPYC).", "rev-vdW-DF2 single points on 4 structures in the DFT code, with a search for lower electronic states (126 atoms): 264 s on 16 vCPUs (AMD EPYC).", "optB88-vdW single points on 4 structures in the DFT code, with a search for lower electronic states (126 atoms): 266 s on 16 vCPUs (AMD EPYC).", "HSE06-D3(BJ) single points on 4 structures in the DFT code, with a search for lower electronic states (126 atoms): 99 s on one H200.", "ωB97M-V single points on 4 structures in the DFT code, with a search for lower electronic states (126 atoms): 216 s on one H200.", "r²SCAN+rVV10 search for saddles and their ends in the DFT code, with the learned potential PET-MAD choosing the steps, 2 runs (126 atoms): 85 to 128 s each on one H200.", "rev-vdW-DF2 single points on 3 structures in the DFT code, with a search for lower electronic states (126 atoms): 253 s on 16 vCPUs (AMD EPYC).", "optB88-vdW single points on 3 structures in the DFT code, with a search for lower electronic states (126 atoms): 261 s on 16 vCPUs (AMD EPYC).", "HSE06-D3(BJ) single points on 3 structures in the DFT code, with a search for lower electronic states (126 atoms): 89 s on one H100.", "ωB97M-V single points on 3 structures in the DFT code, with a search for lower electronic states (126 atoms): 176 s on one H200.", "r²SCAN+rVV10 force constants by finite differences in the DFT code, 11 runs (105 to 126 atoms): 183 to 1,760 s each on 16 vCPUs (AMD EPYC, Intel Xeon).", "r²SCAN+rVV10 force constants by finite differences in the DFT code, 2 runs (11 to 21 atoms): 247 to 819 s each on 8 vCPUs (AMD EPYC).", "HSE06-D3(BJ) single point, with a search for lower electronic states (126 atoms): 25 s on one H100.", "HSE06-D3(BJ) single point, with a search for lower electronic states (115 atoms): 1,031 s on 16 vCPUs (AMD EPYC).", "ωB97M-V single point, with a search for lower electronic states (115 atoms): 2,886 s on 16 vCPUs (AMD EPYC)."]}